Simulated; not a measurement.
{"formula": "Ti5VIr2", "space_group": "P-4m2", "property": "relaxed structure and formation energy", "method": {"name": "r²SCAN", "program": "dft", "known_error": "On magnetic metals in our tests, it missed measured formation enthalpies by 0.08 eV per atom and volumes by 2% on average. Its competing phases and elements may have used any of our builds. Put on one zero, their energies agreed within 0.13 meV per atom in nine of ten, but about one magnetic run in fifty ended in another state."}, "notes": ["A learned potential took the relaxation's first steps, and DFT finished it. No distortion of lower symmetry was looked for, except any that an order of spins or orbitals brings, so the crystal may be unstable against one.", "The values with spin–orbit coupling rest on a further run, with no atom moved and the spins started along c. All the others leave it out.", "The hull is built from a list of measured and predicted phases of these elements, in the same method. Most of those were relaxed by a learned potential and then loosely by DFT, which in a few left the potential's cell as it was.", "In our tests the cohesive energies of 22 transition metals missed by 0.4 eV per atom on average, and a compound carries its elements' errors in proportion.", "The states at the Fermi level are averaged over about 0.1 eV.", "A label such as Ti1 counts that element's sites, in the structure's order.", "The formation energy is relative to ω-Ti (lower in r²SCAN than its usual form), bcc V and fcc Ir.", "Our list of phases has no other structure of this formula, so none was compared.", "r²SCAN can give a metal moments that are too large, or that the real one lacks, and can choose the wrong order."], "values": {"formation_energy_eV_per_atom": -0.603, "energy_above_hull_meV_per_atom": 38, "cohesive_energy_eV_per_atom": 5.9, "band_gap_eV": 0.0, "states_at_fermi_level_per_eV_per_atom": 0.81, "unenhanced_sommerfeld_coefficient_mJ_per_K2_per_mol_of_atoms": 1.91, "density_g_per_cm3": 9.17, "volume_Å3_per_atom": 15.26, "magnetic_order": "antiferromagnetic", "kind_of_order_is_decided_in_this_method": true, "net_moment_μB_per_formula_unit": 0.0, "formation_energy_with_spin_orbit_eV_per_atom": -0.611, "band_gap_with_spin_orbit_eV": 0.0, "states_at_fermi_level_with_spin_orbit_per_eV_per_atom": 0.82, "dimensions_of_bonding": 3, "is_polar": false, "nearest_neighbours_Å": {"Ti–V": 2.45, "Ti–Ti": 2.49, "Ti–Ir": 2.74}, "neighbours": {"Ti1": "2 V at 2.45 Å (180° apart), 4 Ir at 2.79 Å and 8 Ti at 3.05 Å", "Ti2": "8 Ti (2 at 2.49 to 2.50 and 6 at 3.02 to 3.05 Å), 4 Ir (1 at 2.74, 1 at 2.76 and 2 at 2.79 Å) and 2 V at 3.04 Å", "V": "10 Ti (2 at 2.45 and 8 at 3.04 Å, the nearest two 180° apart) and 4 Ir at 2.77 Å", "Ir": "10 Ti (2 at 2.74, 2 at 2.76 and 6 at 2.79 Å) and 2 V at 2.77 Å [icosahedron]"}, "lowest_mixture_of_other_formulas": [{"formula": "Ti3Ir", "space_group": "Pm-3n", "share_of_atoms": 0.5, "formation_energy_eV_per_atom": -0.614, "structure_is_from": "the Materials Project"}, {"formula": "Ti2VIr", "space_group": "Fm-3m", "share_of_atoms": 0.5, "formation_energy_eV_per_atom": -0.667, "structure_is_from": "the Materials Project"}], "energy_above_that_mixture_meV_per_atom": 38}, "structure": {"cell": {"a": 4.99, "c": 4.905}, "sites": [["Ti", "1a", 0, 0, 0], ["Ti", "4k", 0.2493, 0.5, 0.2506], ["V", "1d", 0, 0, 0.5], ["Ir", "2g", 0, 0.5, 0.7475]], "relaxed_in": "r²SCAN", "before_relaxation": {"source": "a calculated one from the Open Quantum Materials Database", "space_group": "P-4m2", "cell": {"a": 4.998, "c": 4.865}, "sites": [["Ti", "1a", 0, 0, 0], ["Ti", "4k", 0.2486, 0.5, 0.2502], ["V", "1d", 0, 0, 0.5], ["Ir", "2g", 0, 0.5, 0.7457]]}}, "notes_on_the_results": {"notes": ["The relaxed crystal is itself among the listed phases, one from OQMD."]}, "run_times": {"relaxation_and_ground_state": ["The learned potential PET-OMat, first guess at the structure, which DFT may not use (8 atoms): 12 s on 4 vCPUs (Intel Xeon).", "r²SCAN single point, 11 runs: from 7 s (8 atoms, 360 k-points, light settings) to 86 s (16 atoms, 196 k-points, spin-polarised, light settings) on 4 vCPUs (AMD EPYC), summing to 4.9 min.", "r²SCAN single point, 11 runs (spin-polarised): from 14 s (8 atoms, 360 k-points, light settings) to 70 s (16 atoms, 180 k-points, light settings) on 16 vCPUs (AMD EPYC), summing to 5.9 min.", "r²SCAN relaxation, 3 runs (spin-polarised): from 16 s (8 atoms, 320 k-points, 6 steps) to 52 s (16 atoms, 192 k-points, 7 steps) on 16 vCPUs (AMD EPYC), summing to 1.8 min.", "r²SCAN single point (16 atoms, 180 k-points, spin-polarised, light settings): 52 s on 16 vCPUs (AMD EPYC).", "r²SCAN single point with band energies (16 atoms, 384 k-points, bands at 121 k-points, spin-polarised): 64 s on 16 vCPUs (AMD EPYC).", "r²SCAN single point with density of states (16 atoms, 72 k-points, 576-point k-mesh for the density of states, spin-polarised): 27 s on 16 vCPUs (AMD EPYC).", "r²SCAN+SOC single point with density of states (16 atoms, 72 k-points, 576-point k-mesh for the density of states): 63 s on 16 vCPUs (AMD EPYC).", "Together these used 3.3 vCPU-hours."]}}